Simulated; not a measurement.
{"material": "amorphous SiO₂/largely crystalline HfO₂ with an oxide layer of 50% La and 50% Li", "family": "dipole layers between amorphous silica and largely crystalline hafnia", "design": {"dopant": "La", "codopant": "Li", "share": 50}, "added_cations_1e14_per_cm2": {"La": 3.63, "Li": 3.63}, "method": "Learned potentials made this structure. NEP89 quenched the two films, and PET-MAD relaxed them, and then, with every mass set to 25 u, melted the middle of the stack at 5000 K, held it at 3200 K for 4.5 ps, cooled it to 1400 K in 9 ps and then to 100 K, and relaxed it. r²SCAN at 500 eV (PAW, Γ point, dipole correction) then relaxed it for up to 12 steps, towards 0.12 eV/Å. Atoms tagged 0 stayed where the potentials put them, and those tagged 2 moved as one body. The undoped stacks' and crystalline oxides' values were calculated beforehand in the DFT code, with the same PAW files. A threshold shift is the vacuum step of a blank, which is the same stack with a layer of HfO₂, less this stack's.", "check_against_measurements": "This method missed its check: for six elements, differences between mean shifts were 0.32 V off, where 0.25 was allowed and predicting no change gives 0.44. That supports a large change's direction, and not its size. The other quantities are unchecked. No measured shift was compared for Li.", "limits": "There is no silicon channel, gate metal or fixed charge, and the layer was put at the interface by hand. The potentials have no explicit long-range electrostatics. PET-MAD's energies favour large dipoles more than r²SCAN's do, so it probably exaggerates differences between layers. The slab's free faces can set its gap. The melt's height is fixed by an assumed volume for each oxide, which the added thickness mostly repeats.", "note": "This is one small glass. Its step scatters from glass to glass by 0.6 to 1.2 V, depending on the layer, so only the mean of many is a prediction. A state's shares are as the DFT code divides it among the atoms, and another division would give other shares.", "zero_of_the_shifts": "The blank only adds HfO₂ to HfO₂, which should shift nothing, yet its vacuum step lies 0.26 ± 0.05 V from that of the stack with no layer, for an unknown cause. So the zero of these shifts is unsure by about that much, and those from the blank were mostly more negative than the measured ones.", "threshold_shift_of_all_cells_V": {"mean": -0.989, "standard_error": 0.079, "cells": 128, "mean_from_the_stack_with_no_layer": -0.724}, "r2SCAN": {"vacuum_step_hafnia_less_silica_eV": -0.719, "slab_gap_eV": 4.566, "highest_filled_state_shares": {"O": 0.95, "Si": 0.0, "Hf": 0.05, "La": 0.0, "Li": 0.0}, "lowest_empty_state_shares": {"O": 0.43, "Si": 0.03, "Hf": 0.52, "La": 0.02, "Li": 0.01}, "threshold_shift_V": -1.187, "largest_force_left_eV_per_angstrom": 0.054, "dopants": {"La": {"effective_coordination_number": 4.64, "oxygen_bond_angstrom": 2.399, "share_of_its_oxygens_on_Si": 0.56, "share_of_its_oxygens_on_Hf": 0.5}, "Li": {"effective_coordination_number": 3.09, "oxygen_bond_angstrom": 1.932, "share_of_its_oxygens_on_Si": 0.42, "share_of_its_oxygens_on_Hf": 0.58}}, "Si_O_Si_bridges": 43, "oxygens_on_one_Si": 10, "O_O_bonds": 0}, "structure_from_the_learned_potentials": {"cell_angstrom": [10.5, 10.5, 29.0], "elements": "O O O O O Si O Si O O O O Si O Si O Si O Si O O O O Si O Si Si Si O Si O O O Si O Si Si O Si Si O O Si O O Si O Si O O O O O O O Si Si O O O O Si O O O O O O Si O O Si O Hf O O O O Hf Hf O O Hf O O Hf O O Hf O Hf O O O O O Hf O Hf O O O O O O O Hf O O O Hf Hf Hf O O Hf O Hf Hf O O O Hf Hf Hf O O O O O O Hf Hf Hf O O Hf O O O O O O Hf O O La O O Li O O La O La Li Li Li La O", "tags": "0001011101010110011000000001011011100000001011011100110001011111101111011222212112112211212122221211222212212112211212122211112221121112111112121111111111111111", "positions_angstrom": [[1.98, 3.914, 8.219], [7.871, 2.614, 8.337], [5.545, 5.747, 6.841], [5.26, 7.124, 12.319], [4.013, 0.08, 6.261], [9.914, 0.976, 11.658], [7.909, 6.992, 11.442], [1.353, 5.627, 11.867], [9.98, 6.447, 5.46], [8.795, 2.796, 14.673], [4.756, 4.007, 8.609], [6.288, 8.916, 10.704], [0.583, 4.335, 8.949], [8.868, 10.187, 11.734], [6.661, 7.827, 11.872], [0.914, 9.46, 9.199], [7.845, 2.907, 6.722], [0.412, 6.884, 12.217], [1.97, 0.052, 9.888], [8.814, 4.104, 6.201], [8.344, 1.584, 5.887], [6.611, 7.559, 8.518], [1.002, 4.284, 5.806], [5.262, 9.753, 6.877], [1.362, 9.98, 6.685], [8.335, 0.04, 6.409], [10.143, 5.045, 6.3], [9.248, 1.261, 14.59], [5.351, 8.254, 6.254], [6.869, 5.369, 16.132], [9.567, 0.689, 16.053], [2.798, 0.661, 8.513], [2.898, 6.068, 11.588], [7.52, 10.304, 12.681], [10.308, 1.151, 13.28], [9.176, 7.733, 6.098], [5.084, 4.227, 7.039], [10.095, 8.07, 7.395], [2.203, 3.553, 6.631], [0.196, 9.522, 7.75], [6.27, 3.27, 6.471], [4.989, 9.603, 8.464], [5.586, 2.094, 12.257], [9.394, 0.018, 7.664], [8.898, 2.12, 11.059], [5.744, 3.902, 9.952], [2.123, 1.965, 6.326], [4.364, 6.432, 11.147], [7.928, 0.402, 14.133], [5.375, 2.528, 10.693], [6.756, 10.362, 6.748], [8.835, 9.25, 5.48], [7.039, 8.814, 13.132], [4.332, 7.398, 9.841], [10.26, 2.956, 9.122], [2.582, 0.539, 6.914], [6.294, 7.138, 6.971], [2.919, 10.159, 11.089], [7.734, 7.048, 6.29], [4.252, 2.085, 13.136], [7.466, 4.076, 10.112], [7.675, 3.754, 13.982], [7.128, 2.025, 17.938], [1.418, 4.716, 13.214], [0.758, 0.912, 10.787], [10.331, 5.324, 7.902], [5.271, 5.126, 10.86], [0.807, 4.96, 10.431], [8.672, 2.951, 9.68], [6.754, 3.063, 12.855], [3.7, 4.014, 6.223], [5.524, 8.411, 9.392], [5.656, 6.426, 16.04], [1.819, 7.322, 22.013], [5.317, 0.639, 23.54], [0.069, 0.952, 21.714], [5.316, 3.446, 23.478], [1.852, 4.948, 19.565], [8.82, 2.072, 22.008], [5.207, 1.026, 18.184], [1.915, 10.231, 16.014], [1.817, 0.639, 23.536], [3.527, 3.717, 19.383], [6.908, 4.943, 17.719], [5.32, 8.699, 23.487], [5.32, 7.323, 22.017], [3.567, 7.662, 17.585], [0.462, 0.065, 18.421], [3.57, 9.988, 23.112], [1.64, 7.699, 19.682], [0.071, 9.99, 23.11], [8.696, 4.785, 19.566], [3.568, 0.954, 21.72], [8.819, 5.887, 23.538], [5.314, 5.886, 23.54], [7.073, 8.731, 21.535], [1.889, 1.342, 17.389], [0.069, 6.206, 21.718], [9.11, 1.205, 18.081], [5.347, 7.514, 19.852], [1.817, 5.886, 23.534], [3.568, 6.206, 21.718], [1.815, 3.446, 23.473], [7.068, 6.207, 21.725], [0.019, 5.221, 17.924], [3.562, 3.476, 21.523], [0.066, 4.735, 23.103], [3.365, 0.006, 18.109], [0.068, 8.726, 21.532], [3.536, 5.133, 17.746], [0.158, 3.759, 19.415], [3.565, 4.736, 23.104], [5.318, 2.072, 22.011], [8.42, 5.031, 13.421], [5.604, 10.191, 19.548], [7.07, 9.989, 23.116], [3.714, 2.462, 17.762], [1.818, 2.071, 22.004], [6.973, 8.824, 19.509], [1.822, 8.697, 23.482], [8.817, 3.448, 23.477], [0.064, 3.477, 21.52], [1.784, 6.343, 17.975], [5.15, 6.37, 18.187], [0.013, 8.856, 19.361], [8.541, 9.944, 18.855], [7.067, 3.48, 21.525], [7.069, 0.957, 21.727], [8.82, 8.698, 23.49], [9.404, 8.415, 15.021], [5.564, 10.13, 16.693], [7.067, 4.737, 23.109], [7.009, 3.57, 19.398], [3.678, 9.303, 16.418], [7.072, 7.601, 17.897], [8.824, 0.64, 23.538], [8.833, 6.284, 18.198], [1.853, 2.391, 19.79], [5.302, 2.335, 19.868], [1.654, 5.985, 15.926], [8.898, 2.27, 19.842], [3.577, 8.73, 21.53], [8.845, 7.557, 19.88], [8.82, 7.325, 22.018], [6.606, 4.107, 15.181], [5.312, 4.828, 19.578], [2.928, 4.262, 15.099], [8.317, 6.103, 16.056], [3.955, 9.363, 14.463], [9.592, 7.717, 11.257], [10.365, 7.73, 17.705], [0.134, 2.539, 17.797], [2.743, 0.331, 13.42], [6.284, 0.632, 12.13], [10.233, 6.333, 14.476], [0.101, 9.4, 16.175], [7.831, 5.229, 11.667], [3.804, 9.11, 19.673], [7.342, 8.613, 15.626], [2.05, 2.38, 15.622]]}, "structure_after_r2SCAN": {"cell_angstrom": [10.5, 10.5, 29.0], "elements": "O O O O O Si O Si O O O O Si O Si O Si O Si O O O O Si O Si Si Si O Si O O O Si O Si Si O Si Si O O Si O O Si O Si O O O O O O O Si Si O O O O Si O O O O O O Si O O Si O Hf O O O O Hf Hf O O Hf O O Hf O O Hf O Hf O O O O O Hf O Hf O O O O O O O Hf O O O Hf Hf Hf O O Hf O Hf Hf O O O Hf Hf Hf O O O O O O Hf Hf Hf O O Hf O O O O O O Hf O O La O O Li O O La O La Li Li Li La O", "tags": "0001011101010110011000000001011011100000001011011100110001011111101111011222212112112211212122221211222212212112211212122211112221121112111112121111111111111111", "positions_angstrom": [[1.98, 3.914, 8.219], [7.871, 2.614, 8.337], [5.545, 5.747, 6.841], [5.275, 7.169, 12.324], [4.013, 0.08, 6.261], [9.889, 1.011, 11.552], [7.959, 7.123, 11.524], [1.424, 5.634, 11.783], [9.98, 6.447, 5.46], [8.912, 2.893, 14.641], [4.756, 4.007, 8.609], [6.307, 8.961, 10.709], [0.583, 4.335, 8.949], [8.823, 10.243, 11.648], [6.67, 7.908, 11.923], [0.914, 9.46, 9.199], [7.845, 2.907, 6.722], [0.547, 6.94, 12.093], [1.948, 0.084, 9.869], [8.814, 4.104, 6.201], [8.344, 1.584, 5.887], [6.611, 7.559, 8.518], [1.002, 4.284, 5.806], [5.262, 9.753, 6.877], [1.362, 9.98, 6.685], [8.335, 0.04, 6.409], [10.143, 5.045, 6.3], [9.325, 1.364, 14.439], [5.351, 8.254, 6.254], [7.031, 5.634, 15.857], [9.662, 0.685, 15.849], [2.798, 0.661, 8.513], [2.986, 5.98, 11.501], [7.471, 10.406, 12.599], [10.353, 1.231, 13.138], [9.176, 7.733, 6.098], [5.084, 4.227, 7.039], [10.095, 8.07, 7.395], [2.203, 3.553, 6.631], [0.196, 9.522, 7.75], [6.27, 3.27, 6.471], [4.989, 9.603, 8.464], [5.66, 2.243, 12.244], [9.394, 0.018, 7.664], [8.856, 2.16, 11.019], [5.805, 3.982, 9.914], [2.123, 1.965, 6.326], [4.423, 6.477, 11.12], [7.964, 0.58, 13.989], [5.437, 2.628, 10.673], [6.756, 10.362, 6.748], [8.835, 9.25, 5.48], [7.019, 8.942, 13.153], [4.333, 7.466, 9.844], [10.26, 2.956, 9.122], [2.582, 0.539, 6.914], [6.294, 7.138, 6.971], [2.876, 10.26, 11.097], [7.734, 7.048, 6.29], [4.349, 2.406, 13.143], [7.528, 4.175, 10.032], [7.893, 3.86, 13.804], [7.331, 2.222, 17.651], [1.493, 4.725, 13.122], [0.699, 0.959, 10.65], [10.331, 5.324, 7.902], [5.406, 5.245, 10.79], [0.816, 4.952, 10.408], [8.678, 2.997, 9.653], [6.939, 3.101, 12.752], [3.7, 4.014, 6.223], [5.548, 8.439, 9.4], [5.776, 6.625, 15.814], [2.015, 7.515, 21.714], [5.513, 0.832, 23.242], [0.265, 1.145, 21.416], [5.512, 3.639, 23.18], [2.037, 5.109, 19.278], [9.016, 2.265, 21.709], [5.418, 1.219, 17.884], [2.087, 10.338, 15.855], [2.013, 0.832, 23.237], [3.736, 3.888, 19.087], [7.145, 5.131, 17.423], [5.517, 8.892, 23.188], [5.516, 7.516, 21.719], [3.754, 7.835, 17.356], [0.636, 0.278, 18.247], [3.766, 10.18, 22.814], [1.809, 7.878, 19.367], [0.267, 10.182, 22.812], [8.897, 4.962, 19.294], [3.765, 1.146, 21.422], [9.016, 6.08, 23.239], [5.51, 6.078, 23.242], [7.269, 8.924, 21.237], [2.084, 1.492, 17.187], [0.265, 6.398, 21.42], [9.288, 1.385, 17.831], [5.529, 7.729, 19.572], [2.014, 6.078, 23.235], [3.765, 6.399, 21.419], [2.011, 3.639, 23.175], [7.264, 6.4, 21.427], [0.203, 5.413, 17.62], [3.758, 3.668, 21.225], [0.262, 4.928, 22.804], [3.589, 0.19, 17.865], [0.265, 8.919, 21.234], [3.738, 5.299, 17.496], [0.346, 3.94, 19.104], [3.761, 4.929, 22.806], [5.514, 2.264, 21.713], [8.757, 5.007, 13.166], [5.825, 10.414, 19.275], [7.266, 10.182, 22.818], [3.92, 2.655, 17.439], [2.014, 2.264, 21.706], [7.148, 9.016, 19.232], [2.018, 8.89, 23.183], [9.014, 3.64, 23.178], [0.26, 3.67, 21.221], [2.01, 6.503, 17.7], [5.341, 6.563, 17.923], [0.194, 9.018, 19.059], [8.68, 10.061, 18.391], [7.263, 3.673, 21.227], [7.265, 1.15, 21.428], [9.017, 8.891, 23.191], [9.761, 8.612, 14.615], [5.781, 10.303, 16.429], [7.263, 4.93, 22.811], [7.201, 3.762, 19.101], [3.906, 9.461, 16.18], [7.249, 7.749, 17.656], [9.02, 0.833, 23.239], [9.008, 6.456, 17.937], [2.057, 2.558, 19.454], [5.489, 2.534, 19.568], [1.932, 6.158, 15.678], [9.092, 2.445, 19.564], [3.774, 8.922, 21.232], [9.037, 7.746, 19.593], [9.016, 7.518, 21.72], [6.789, 4.384, 14.894], [5.528, 5.019, 19.291], [3.158, 4.318, 14.863], [8.47, 6.388, 15.763], [4.053, 9.568, 14.237], [9.639, 7.899, 11.384], [10.494, 7.938, 17.374], [0.305, 2.713, 17.482], [2.763, 0.569, 13.387], [6.193, 0.711, 12.117], [10.467, 6.431, 14.354], [0.39, 9.49, 15.889], [8.06, 5.365, 11.504], [4.012, 9.304, 19.38], [7.849, 8.959, 15.573], [2.222, 2.408, 15.35]]}, "run_times": ["melt and quench of 2 cells with the learned potential PET-MAD, 64 runs (160 atoms): 3,018 to 5,734 s each on 4 vCPUs (AMD EPYC, Intel Xeon).", "r²SCAN relaxation, 128 runs (160 atoms): 147 to 932 s each on 16 vCPUs (AMD EPYC, Intel Xeon).", "HSE06 single point, 4 runs (160 atoms): 391 to 880 s each on 16 vCPUs (AMD EPYC, Intel Xeon)."]}